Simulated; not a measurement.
{"formula": "FeAu3", "space_group": "P4/mmm", "property": "orbital make-up of the electronic states", "method": {"name": "r²SCAN, with Löwdin's projections of the states", "program": "our DFT code", "known_error": "In our tests on 61 crystals, our DFT code and VASP agreed within 0.05 eV on a centre and 1 point on a share nine times in ten, but another choice of orbitals often changes a share by 10 to 60% of itself, and typically moves a centre by 0.1 eV, or by 0.3 for an early metal's d and 0.7 for a metal's p."}, "notes": ["Our DFT code projects the states on free atoms' orbitals, made orthogonal by Löwdin's method, and our own script averages over energy, so counts and shares are approximate.", "A shell's centre is the mean energy of the middle 80% of its filled states, over all its element's atoms, and its marks are the means around their 10% and 90% points. Its count includes its share of the bonds, so a formally empty shell has one too.", "Energies are from the Fermi level, and states are counted down to −12 eV. A shell may have gaps between its marks, so its centre is a mean and needn't be a level. Weight in a distant band can pull a mark far out, and the centre too.", "Densities of states are of both spins, and are converged to about 5%, except beside narrow peaks and in dips. Those at the Fermi level are averaged over about 0.1 eV, so beside a steep edge they take in its tail.", "The rest of the states lies in shells that aren't named, such as most elements' outer s, or in no orbital, as between the atoms. Most metals' empty p shells aren't projected on, so their neighbours' counts and shares take in part of that weight.", "These states are calculated without spin–orbit coupling, which would split Au 5d.", "The remaining notes are on the crystal's structure and ground state.", "r²SCAN puts the magnetic metals Cr, Fe and Co too low in energy beside many of their compounds, so one that has been made can seem unstable, most of all where that element is among its competing phases.", "r²SCAN can give a metal moments that are too large, or that the real one lacks, and can choose the wrong order."], "caution": "The crystal's structure or ground state is in some doubt; see the notes after the results.", "values": {"filled_shells": {"Fe 3d": {"electrons_per_atom": 6.6, "centre_eV": -3.31, "lower_mark_eV": -5.7, "upper_mark_eV": -0.6}, "Au 5d": {"electrons_per_atom": 9.7, "centre_eV": -4.57, "lower_mark_eV": -6.5, "upper_mark_eV": -2.5}}, "states_at_the_fermi_level_per_eV_per_atom": 0.47, "mean_states_per_eV_per_atom_in_ranges_from_the_fermi_level": {"−1.5 to 0 eV": 0.49, "−0.3 to 0 eV": 0.49, "0 to 0.3 eV": 0.45, "0 to 1.5 eV": 0.59}, "shares_at_the_fermi_level_percent": {"Fe 3d": 49, "Au 5d": 16, "the rest": 34}, "states_at_the_fermi_level_per_eV_per_atom_of_its_element": {"Fe 3d": 0.93, "Au 5d": 0.1}}, "structure": {"cell": {"a": 2.853, "c": 8.046}, "sites": [["Fe", "1a", 0, 0, 0], ["Au", "1b", 0, 0, 0.5], ["Au", "2h", 0.5, 0.5, 0.2284]], "relaxed_in": "r²SCAN", "starting_structure": "a calculated one from the Alexandria database"}, "ground_state": {"method": "r²SCAN", "program": "our DFT code", "energy_above_hull_meV_per_atom": 38, "magnetic_order": "antiferromagnetic"}, "notes_on_the_results": {"notes": ["Within 1.5 eV of the Fermi level the density of states, per eV and atom and averaged over about 0.1 eV, is highest (0.83) at +0.95 eV. Within 1.5 eV of the Fermi level it is lowest (0.33) at −1.45 eV.", "The remaining notes are on the crystal's structure and ground state.", "The crystal's relaxation moved far from the starting structure.", "The crystal's relaxation began in space group Pmmm with 4 atoms in the primitive cell, and ended within 0.03 Å of the higher symmetry of space group P4/mmm."]}, "run_times": {"this_property": ["Our DFT code, r²SCAN single point with density of states (8 atoms, 432 k-points, 2,116-point k-mesh for the density of states, spin-polarised): 45 s on 16 vCPUs (Intel Xeon)."]}}